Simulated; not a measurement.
{"formula": "Ca4Al2N", "space_group": "I4_1/amd", "property": "Bader charges", "method": {"name": "r²SCAN, with Bader's analysis of the density", "program": "our DFT code", "known_error": "In our tests on over 100 crystals, our DFT code's and VASP's mean charges of an element differed by 0.01 e in the median, and by about 0.3 e at most, in perchlorates, where our DFT code's match a calculation with all the electrons."}, "notes": ["A Bader charge is not an oxidation state: in a salt it's usually smaller, and in an alloy it also counts how the atoms share the space.", "Our own script averages the atoms' charges, and gives any maximum of the density on a bond between two like atoms of a non-metal or metalloid to those atoms.", "Electrons between the atoms, as in an electride, count as an atom's unless the density has a maximum there."], "values": {"mean_charges_e": {"Ca": 1.31, "Al": -1.59, "N": -2.07}, "mean_basin_volumes_Å3": {"Ca": 15.3, "Al": 43.0, "N": 20.0}}, "structure": {"origin_choice": 2, "cell": {"a": 4.829, "c": 28.691}, "sites": [["Ca", "8e", 0, 0.25, 0.1244], ["Ca", "8e", 0, 0.25, 0.7932], ["Al", "8e", 0, 0.25, 0.2801], ["N", "4a", 0, 0.75, 0.125]], "relaxed_in": "r²SCAN", "starting_structure": "a calculated one, made by putting other elements into a structure from the Materials Project or the Crystallography Open Database and relaxing it with the learned potential PET-OMat"}, "ground_state": {"method": "r²SCAN", "program": "our DFT code", "energy_above_hull_meV_per_atom": 0, "magnetic_order": "none"}, "run_times": {"this_property": ["Our DFT code, r²SCAN single point with Bader charges (14 atoms, 256 k-points): 21 s on 4 vCPUs (AMD EPYC)."]}}